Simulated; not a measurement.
{"formula": "Ba4SnTe5", "space_group": "I4", "property": "spin–orbit splittings at the band edges", "method": {"name": "r²SCAN with spin–orbit coupling", "program": "dft", "known_error": "In our tests on 11 semiconductors with no atom heavier than tellurium, r²SCAN's split-off energies were typically 5% under the measured ones (in Carrier and Wei, arXiv:cond-mat/0403409), while its gaps are usually too narrow, and its spin splittings have had only one test against measurement (Sakano et al., arXiv:1205.3005)."}, "notes": ["The bands, and so the gap, were made self-consistent with spin–orbit coupling, with no atom moved.", "Coordinates of k are in the reciprocal axes of the conventional cell.", "The remaining notes are on the crystal's structure and ground state.", "The gap in r²SCAN+rVV10 is typically 20 to 30% too narrow, by our tests.", "With spin–orbit coupling a gap in r²SCAN+rVV10 is usually too narrow, so it needn't be nearer the real one than the gap without."], "structure": {"cell": {"a": 10.909, "c": 6.965}, "sites": [["Ba", "8c", 0.098, 0.2999, 0], ["Sn", "2a", 0, 0, 0.471], ["Te", "2a", 0, 0, 0.0463], ["Te", "8c", 0.0964, 0.2888, 0.4989]], "relaxed_in": "r²SCAN+rVV10", "starting_structure": "a calculated one from the Alexandria database"}, "values": {"r²SCAN_gap_without_the_coupling_eV": 2.0, "r²SCAN_gap_with_the_coupling_eV": 1.82, "valence_top_at": "near k = (0.21, 0.08, 0)", "conduction_bottom_at": "zone-boundary point k = (1, 0, 0)", "valence_spin_splitting_meV": 110, "conduction_spin_splitting_meV": 0, "conduction_spin_splitting_coefficient_α_eV_Å": "under 0.05"}, "ground_state": {"method": "r²SCAN+rVV10", "program": "dft", "energy_above_hull_meV_per_atom": 34, "magnetic_order": "none"}, "notes_on_the_results": {"notes": ["Without the coupling, neither edge is a threefold level that lies clear of the other bands, so no split-off energy is given.", "Spins at the valence edge: the band's two branches lie 105 meV apart. The edge lies 0.129 Å⁻¹ from Γ, where time reversal makes them meet, and 90 meV higher than the band there. The mean of the two branches is higher at the edge too, and without the coupling the edge already lies 0.19 Å⁻¹ from Γ. So it has been moved by something besides the splitting, and no linear coefficient describes it. Close to Γ the band's branches part by 2αk, with α of 0.79 eV Å across [0 0 1] and next to nothing along it, which doesn't count as the edge's.", "Spins at the conduction edge: the band's two branches lie within 1 meV of each other. Near the zone-boundary point k = (1, 0, 0) they have no splitting that is linear in k, or one with a coefficient under 0.05 eV Å. The fit gives about 0.007, which is too small to be resolved here."]}, "run_times": {"this_property": ["r²SCAN single point, 2 runs (10 atoms): 14 s (32 k-points) and 23 s (96 k-points) on 4 vCPUs (AMD EPYC).", "r²SCAN single point with band energies, 2 runs (10 atoms, 32 k-points): 18 s (bands at 10 k-points) and 59 s (bands at 37 k-points) on 4 vCPUs (AMD EPYC).", "r²SCAN single point with band energies (10 atoms, 32 k-points, bands at 60 k-points): 16 s on 16 vCPUs (AMD EPYC).", "r²SCAN+SOC single point with band energies (10 atoms, 32 k-points, with a search for the band edges over many further k-points): 61 s on 16 vCPUs (AMD EPYC).", "Together these used 28 vCPU-minutes."]}}